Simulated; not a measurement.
{"formula": "KMnGeF5", "space_group": "C2/c", "property": "effective masses", "method": {"name": "r²SCAN+U without spin–orbit coupling or phonons, as the bare bands' conductivity masses, averaged over each edge's carriers at 300 K", "program": "The DFT code and BoltzTraP2 26.3.1"}, "notes": ["A carrier's mass is the harmonic mean over directions.", "The distance to the next band is the least at one k-point, among the states within 0.1 eV of the edge.", "The moments are held in their order, which a real crystal may have lost at 300 K. Another order, even of nearly the same energy, can halve or double a heavy mass.", "These masses can depend strongly on the U, and with the same U two codes differed by a quarter in one of our tests. Real carriers in such a crystal may hop as small polarons, which are left out.", "Coordinates of k are in the reciprocal axes of the conventional cell.", "The remaining notes are on the crystal's structure and ground state.", "In our tests on five chlorides and bromides, the gap in r²SCAN with a U was up to 1.5 eV too narrow. We have tested no fluoride, whose gap may be several eV too narrow.", "r²SCAN+U can choose the wrong magnetic order, or give one to a crystal that really has none."], "caution": "Some of these results are doubtful; see the notes after them.", "structure": {"cell": {"a": 7.903, "b": 9.429, "c": 7.989, "beta": 114.92}, "sites": [["K", "4e", 0, 0.069, 0.25], ["Mn", "4c", 0.25, 0.25, 0], ["Ge", "4e", 0, 0.4774, 0.25], ["F", "4e", 0, 0.7822, 0.25], ["F", "8f", 0.0672, 0.3288, 0.126], ["F", "8f", 0.2118, 0.0387, 0.0634]], "relaxed_in": "r²SCAN+U (U = 1.7 eV on Mn)", "starting_structure": "a calculated one from the Alexandria database"}, "values": {"electron_mass_mₑ": 2.1, "electron_masses_by_direction_mₑ": {"at 3° from c": 0.77, "along b": 15, "at 3° from the normal to the bc plane": 24}, "electron_density_of_states_mass_mₑ": 6.7, "effective_density_of_conduction_states_at_300_K_per_cm3": 4.4e+20, "conduction_bottom_at": "Γ", "distance_to_the_next_conduction_band_of_its_spin_eV": 0.66, "hole_mass_mₑ": 7.8, "hole_masses_by_direction_mₑ": {"at 5° from [101]": 4.0, "along b": 13, "at 5° from [10−1]": 17}, "hole_density_of_states_mass_mₑ": 7.4, "effective_density_of_valence_states_at_300_K_per_cm3": 5e+20, "valence_top_at": "zone-boundary point k = (0.5, 0.5, 0)", "distance_to_the_next_valence_band_of_its_spin_eV": 0.08}, "ground_state": {"method": "r²SCAN+U", "program": "dft", "energy_above_hull_meV_per_atom": 182, "magnetic_order": "antiferromagnetic"}, "notes_on_the_results": {"on_the_method": {"known_error": "We have no test on magnets or on bands as narrow as its holes', whose masses depend strongly on the functional and the U, and whose real carriers often hop as small polarons."}}, "run_times": {"this_property": ["r²SCAN+U single point with band energies, 6 runs (16 atoms, 144 k-points, spin-polarised): from 21 s (bands at 1 k-point) to 2.7 min (bands at 287 k-points) on 16 vCPUs (Intel Xeon), summing to 7.2 min.", "BoltzTraP2, band interpolation and Boltzmann transport (16 atoms, 8 bands, 611 irreducible k-points): 8 s on 4 vCPUs (Intel Xeon).", "Together these used 1.9 vCPU-hours."]}}